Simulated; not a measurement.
{"material": "amorphous La₀.₆Hf₀.₄O₁.₇ on GaN", "family": "amorphous insulators on GaN and silicon carbide", "design": {"channel": "GaN", "host": "La", "guest": "Hf", "share": 0.4, "nitrogen": 0}, "what": "one periodic stack of amorphous La₀.₆Hf₀.₄O₁.₇ and GaN(0001), with two interfaces", "formula": "Ga120Hf15La22H18N120O72", "method": "Quenched from the melt with the learned potential PET-MAD, and partly relaxed in r²SCAN with the channel's inner planes held. The barriers use this stack's line-up, HSE06 edges for the channel, and dielectric-dependent PBE0 edges for the vibrating glass. The channel is two mirrored halves, whose backs are capped with hydrogen and face each other across a gap.", "check_against_measurements": {"summary": "Barriers for holes were compared with 18 photoemission values from three groups, mostly of simple oxides on GaN. A change of insulator within one group's values was 0.63 eV off, against 1.03 eV for predicting no change, but among the metal oxides alone it was hardly better than predicting no change. Barriers for electrons failed the same check (1.6 eV off, no better than no change), and oxynitrides, the interface's own dipole and the other properties are unchecked.", "properties": {"barrier for holes": {"bar": "missed, with an error in a change of 0.63 eV, where 0.5 was allowed and predicting no change gives 1.03", "least_change_taken_as_resolved": "0.65 eV"}}, "failed": {"barrier for electrons": "an error in a change of 1.63 eV, against a bar of 0.50 and 1.60 for predicting no change"}}, "known_limit": "Against 12 measured cases on GaN and SiC, ten of this method's conduction edges were within about 0.8 eV, as often high as low. MgO's was about 3 eV too low, and that of an oxide of Al and Ti 1.5 eV too high. So a change in the barrier for electrons between insulators was no better than predicting none.", "caveats": ["By our own rule, a cell is partly crystallised if its cations' strongest Bragg peak is over half a perfect crystal's. Glassy ones have 0.15 to 0.4 of it, and some lie between.", "The hybrid's gaps of these glasses can miss those of real films by about 2 eV either way. Silica's is 9.9 eV against a measured 8.9 (Afanas'ev and Stesmans, 2000), and MgO's barriers on GaN are 2.3 eV for holes and 0.1 for electrons, against a measured 1.2 and 2.8 (Supardan and colleagues, 2019)."], "against_photoemission": "This very pair wasn't compared. In the check's La₂O₃ on GaN, the barrier for holes is 0.97 eV below one group's measured value. This design may miss by another amount.", "quench_ps": 13.8, "partly_crystallised": false, "strongest_bragg_peak_of_the_cations": 0.31, "barriers_ev": {"electrons": 1.792, "holes": 0.723}, "r2scan_gap_at_one_k_point_ev": 2.322, "largest_force_left_ev_angstrom": 0.074, "structure_from_learned_potential": {"lattice_angstrom": [[9.567, 5.524, 0.0], [-9.567, 5.524, 0.0], [0.0, 0.0, 46.326]], "sites_fractional": [["Ga", 0.9976, 0.5007, 0.6055], ["Ga", 0.1568, 0.8242, 0.6065], ["Ga", 0.9972, 0.99, 0.6066], ["Ga", 0.167, 0.3321, 0.6062], ["Ga", 0.3355, 0.6649, 0.6061], ["Ga", 0.3347, 0.1615, 0.61], ["Ga", 0.4965, 0.4931, 0.6063], ["Ga", 0.6675, 0.839, 0.6045], ["Ga", 0.4944, 0.9927, 0.6059], ["Ga", 0.6711, 0.3276, 0.6058], ["Ga", 0.8222, 0.6598, 0.6049], ["Ga", 0.8344, 0.1644, 0.5953], ["N", 0.1675, 0.6644, 0.592], ["N", 0.3268, 0.9943, 0.5934], ["N", 0.1665, 0.1625, 0.5945], ["N", 0.3315, 0.4961, 0.5919], ["N", 0.497, 0.8305, 0.5911], ["N", 0.5003, 0.3261, 0.5932], ["N", 0.6588, 0.6656, 0.5916], ["N", 0.8386, 0.9992, 0.5903], ["N", 0.6634, 0.1584, 0.5905], ["N", 0.8313, 0.4973, 0.5915], ["N", 0.9932, 0.8253, 0.5912], ["N", 0.001, 0.3339, 0.5913], ["Ga", 0.1677, 0.6674, 0.5499], ["Ga", 0.3318, 0.9996, 0.5506], ["Ga", 0.1674, 0.166, 0.5509], ["Ga", 0.3338, 0.5002, 0.5498], ["Ga", 0.4991, 0.8328, 0.5494], ["Ga", 0.4992, 0.3319, 0.5505], ["Ga", 0.6653, 0.666, 0.5496], ["Ga", 0.8342, 0.9972, 0.548], ["Ga", 0.6636, 0.1657, 0.5482], ["Ga", 0.8332, 0.5, 0.5495], ["Ga", 0.9995, 0.8321, 0.5495], ["Ga", 0.0032, 0.3364, 0.5484], ["N", 0.0, 0.5, 0.5358], ["N", 0.1667, 0.8333, 0.5358], ["N", 0.0, 0.0, 0.5358], ["N", 0.1667, 0.3333, 0.5358], ["N", 0.3333, 0.6667, 0.5358], ["N", 0.3333, 0.1667, 0.5358], ["N", 0.5, 0.5, 0.5358], ["N", 0.6667, 0.8333, 0.5358], ["N", 0.5, 0.0, 0.5358], ["N", 0.6667, 0.3333, 0.5358], ["N", 0.8333, 0.6667, 0.5358], ["N", 0.8333, 0.1667, 0.5358], ["Ga", 0.0, 0.5, 0.4935], ["Ga", 0.1667, 0.8333, 0.4935], ["Ga", 0.0, 0.0, 0.4935], ["Ga", 0.1667, 0.3333, 0.4935], ["Ga", 0.3333, 0.6667, 0.4935], ["Ga", 0.3333, 0.1667, 0.4935], ["Ga", 0.5, 0.5, 0.4935], ["Ga", 0.6667, 0.8333, 0.4935], ["Ga", 0.5, 0.0, 0.4935], ["Ga", 0.6667, 0.3333, 0.4935], ["Ga", 0.8333, 0.6667, 0.4935], ["Ga", 0.8333, 0.1667, 0.4935], ["N", 0.1667, 0.6667, 0.4797], ["N", 0.3333, 1.0, 0.4797], ["N", 0.1667, 0.1667, 0.4797], ["N", 0.3333, 0.5, 0.4797], ["N", 0.5, 0.8333, 0.4797], ["N", 0.5, 0.3333, 0.4797], ["N", 0.6667, 0.6667, 0.4797], ["N", 0.8333, 1.0, 0.4797], ["N", 0.6667, 0.1667, 0.4797], ["N", 0.8333, 0.5, 0.4797], ["N", 0.0, 0.8333, 0.4797], ["N", 1.0, 0.3333, 0.4797], ["Ga", 0.1667, 0.6667, 0.4375], ["Ga", 0.3333, 1.0, 0.4375], ["Ga", 0.1667, 0.1667, 0.4375], ["Ga", 0.3333, 0.5, 0.4375], ["Ga", 0.5, 0.8333, 0.4375], ["Ga", 0.5, 0.3333, 0.4375], ["Ga", 0.6667, 0.6667, 0.4375], ["Ga", 0.8333, 1.0, 0.4375], ["Ga", 0.6667, 0.1667, 0.4375], ["Ga", 0.8333, 0.5, 0.4375], ["Ga", 0.0, 0.8333, 0.4375], ["Ga", 1.0, 0.3333, 0.4375], ["N", 0.0, 0.5, 0.4237], ["N", 0.1667, 0.8333, 0.4237], ["N", 0.0, 0.0, 0.4237], ["N", 0.1667, 0.3333, 0.4237], ["N", 0.3333, 0.6667, 0.4237], ["N", 0.3333, 0.1667, 0.4237], ["N", 0.5, 0.5, 0.4237], ["N", 0.6667, 0.8333, 0.4237], ["N", 0.5, 0.0, 0.4237], ["N", 0.6667, 0.3333, 0.4237], ["N", 0.8333, 0.6667, 0.4237], ["N", 0.8333, 0.1667, 0.4237], ["Ga", 0.0, 0.5, 0.3814], ["Ga", 0.1667, 0.8333, 0.3814], ["Ga", 0.0, 0.0, 0.3814], ["Ga", 0.1667, 0.3333, 0.3814], ["Ga", 0.3333, 0.6667, 0.3814], ["Ga", 0.3333, 0.1667, 0.3814], ["Ga", 0.5, 0.5, 0.3814], ["Ga", 0.6667, 0.8333, 0.3814], ["Ga", 0.5, 0.0, 0.3814], ["Ga", 0.6667, 0.3333, 0.3814], ["Ga", 0.8333, 0.6667, 0.3814], ["Ga", 0.8333, 0.1667, 0.3814], ["N", 0.1667, 0.6667, 0.3676], ["N", 0.3333, 1.0, 0.3676], ["N", 0.1667, 0.1667, 0.3676], ["N", 0.3333, 0.5, 0.3676], ["N", 0.5, 0.8333, 0.3676], ["N", 0.5, 0.3333, 0.3676], ["N", 0.6667, 0.6667, 0.3676], ["N", 0.8333, 1.0, 0.3676], ["N", 0.6667, 0.1667, 0.3676], ["N", 0.8333, 0.5, 0.3676], ["N", 0.0, 0.8333, 0.3676], ["N", 1.0, 0.3333, 0.3676], ["H", 0.3333, 1.0, 0.3456], ["H", 0.1667, 0.1667, 0.3456], ["H", 0.3333, 0.5, 0.3456], ["H", 0.5, 0.8333, 0.3456], ["H", 0.6667, 0.6667, 0.3456], ["H", 0.6667, 0.1667, 0.3456], ["H", 0.8333, 0.5, 0.3456], ["H", 0.0, 0.8333, 0.3456], ["H", 1.0, 0.3333, 0.3456], ["Ga", 0.9939, 0.5001, 0.0021], ["Ga", 0.1621, 0.8322, 0.0116], ["Ga", 0.0017, 0.0073, 0.9975], ["Ga", 0.169, 0.3412, 0.0011], ["Ga", 0.3341, 0.6727, 0.0017], ["Ga", 0.331, 0.1644, 0.0001], ["Ga", 0.4982, 0.5006, 0.0007], ["Ga", 0.6733, 0.839, 0.9988], ["Ga", 0.5054, 0.0021, 0.9994], ["Ga", 0.6662, 0.3368, 0.9987], ["Ga", 0.8327, 0.6676, 0.9968], ["Ga", 0.8389, 0.1714, 0.9997], ["N", 0.1643, 0.6657, 0.0158], ["N", 0.335, 0.9982, 0.0145], ["N", 0.1675, 0.1709, 0.0132], ["N", 0.3342, 0.5063, 0.0147], ["N", 0.5042, 0.8365, 0.0136], ["N", 0.4974, 0.3314, 0.0137], ["N", 0.6686, 0.6689, 0.0127], ["N", 0.837, 0.0038, 0.0138], ["N", 0.6689, 0.1702, 0.0127], ["N", 0.8297, 0.5036, 0.014], ["N", 0.9966, 0.8375, 0.0132], ["N", 0.0008, 0.3375, 0.015], ["Ga", 0.1666, 0.6636, 0.0581], ["Ga", 0.3371, 0.003, 0.0574], ["Ga", 0.1664, 0.1669, 0.0556], ["Ga", 0.3336, 0.5002, 0.0565], ["Ga", 0.5015, 0.8341, 0.0559], ["Ga", 0.5004, 0.3335, 0.0558], ["Ga", 0.667, 0.6672, 0.0552], ["Ga", 0.8336, 0.0005, 0.0557], ["Ga", 0.6678, 0.1679, 0.0554], ["Ga", 0.8319, 0.5005, 0.0559], ["Ga", 0.9951, 0.8337, 0.0567], ["Ga", 0.9998, 0.333, 0.0566], ["N", 0.0, 0.5, 0.0699], ["N", 0.1667, 0.8333, 0.0699], ["N", 0.0, 0.0, 0.0699], ["N", 0.1667, 0.3333, 0.0699], ["N", 0.3333, 0.6667, 0.0699], ["N", 0.3333, 0.1667, 0.0699], ["N", 0.5, 0.5, 0.0699], ["N", 0.6667, 0.8333, 0.0699], ["N", 0.5, 0.0, 0.0699], ["N", 0.6667, 0.3333, 0.0699], ["N", 0.8333, 0.6667, 0.0699], ["N", 0.8333, 0.1667, 0.0699], ["Ga", 0.0, 0.5, 0.1121], ["Ga", 0.1667, 0.8333, 0.1121], ["Ga", 0.0, 0.0, 0.1121], ["Ga", 0.1667, 0.3333, 0.1121], ["Ga", 0.3333, 0.6667, 0.1121], ["Ga", 0.3333, 0.1667, 0.1121], ["Ga", 0.5, 0.5, 0.1121], ["Ga", 0.6667, 0.8333, 0.1121], ["Ga", 0.5, 0.0, 0.1121], ["Ga", 0.6667, 0.3333, 0.1121], ["Ga", 0.8333, 0.6667, 0.1121], ["Ga", 0.8333, 0.1667, 0.1121], ["N", 0.1667, 0.6667, 0.1259], ["N", 0.3333, 1.0, 0.1259], ["N", 0.1667, 0.1667, 0.1259], ["N", 0.3333, 0.5, 0.1259], ["N", 0.5, 0.8333, 0.1259], ["N", 0.5, 0.3333, 0.1259], ["N", 0.6667, 0.6667, 0.1259], ["N", 0.8333, 1.0, 0.1259], ["N", 0.6667, 0.1667, 0.1259], ["N", 0.8333, 0.5, 0.1259], ["N", 0.0, 0.8333, 0.1259], ["N", 1.0, 0.3333, 0.1259], ["Ga", 0.1667, 0.6667, 0.1682], ["Ga", 0.3333, 1.0, 0.1682], ["Ga", 0.1667, 0.1667, 0.1682], ["Ga", 0.3333, 0.5, 0.1682], ["Ga", 0.5, 0.8333, 0.1682], ["Ga", 0.5, 0.3333, 0.1682], ["Ga", 0.6667, 0.6667, 0.1682], ["Ga", 0.8333, 1.0, 0.1682], ["Ga", 0.6667, 0.1667, 0.1682], ["Ga", 0.8333, 0.5, 0.1682], ["Ga", 0.0, 0.8333, 0.1682], ["Ga", 1.0, 0.3333, 0.1682], ["N", 0.0, 0.5, 0.182], ["N", 0.1667, 0.8333, 0.182], ["N", 0.0, 0.0, 0.182], ["N", 0.1667, 0.3333, 0.182], ["N", 0.3333, 0.6667, 0.182], ["N", 0.3333, 0.1667, 0.182], ["N", 0.5, 0.5, 0.182], ["N", 0.6667, 0.8333, 0.182], ["N", 0.5, 0.0, 0.182], ["N", 0.6667, 0.3333, 0.182], ["N", 0.8333, 0.6667, 0.182], ["N", 0.8333, 0.1667, 0.182], ["Ga", 0.0, 0.5, 0.2243], ["Ga", 0.1667, 0.8333, 0.2243], ["Ga", 0.0, 0.0, 0.2243], ["Ga", 0.1667, 0.3333, 0.2243], ["Ga", 0.3333, 0.6667, 0.2243], ["Ga", 0.3333, 0.1667, 0.2243], ["Ga", 0.5, 0.5, 0.2243], ["Ga", 0.6667, 0.8333, 0.2243], ["Ga", 0.5, 0.0, 0.2243], ["Ga", 0.6667, 0.3333, 0.2243], ["Ga", 0.8333, 0.6667, 0.2243], ["Ga", 0.8333, 0.1667, 0.2243], ["N", 0.1667, 0.6667, 0.2381], ["N", 0.3333, 1.0, 0.2381], ["N", 0.1667, 0.1667, 0.2381], ["N", 0.3333, 0.5, 0.2381], ["N", 0.5, 0.8333, 0.2381], ["N", 0.5, 0.3333, 0.2381], ["N", 0.6667, 0.6667, 0.2381], ["N", 0.8333, 1.0, 0.2381], ["N", 0.6667, 0.1667, 0.2381], ["N", 0.8333, 0.5, 0.2381], ["N", 0.0, 0.8333, 0.2381], ["N", 1.0, 0.3333, 0.2381], ["H", 0.3333, 1.0, 0.2601], ["H", 0.1667, 0.1667, 0.2601], ["H", 0.3333, 0.5, 0.2601], ["H", 0.5, 0.8333, 0.2601], ["H", 0.6667, 0.6667, 0.2601], ["H", 0.6667, 0.1667, 0.2601], ["H", 0.8333, 0.5, 0.2601], ["H", 0.0, 0.8333, 0.2601], ["H", 1.0, 0.3333, 0.2601], ["O", 0.9965, 0.522, 0.9628], ["La", 0.1347, 0.153, 0.6749], ["O", 0.6867, 0.8518, 0.9592], ["O", 0.1431, 0.2093, 0.8466], ["O", 0.7912, 0.5853, 0.7911], ["O", 0.0172, 0.3033, 0.7974], ["O", 0.3118, 0.6878, 0.962], ["La", 0.0416, 0.2689, 0.7446], ["Hf", 0.0307, 0.1947, 0.9336], ["O", 0.2099, 0.6727, 0.6987], ["La", 0.9545, 0.4933, 0.798], ["La", 0.7135, 0.1073, 0.6676], ["La", 0.6968, 0.9083, 0.7905], ["O", 0.8551, 0.6856, 0.9572], ["O", 0.2981, 0.5479, 0.9096], ["O", 0.8024, 0.0792, 0.7537], ["O", 0.2036, 0.9761, 0.7817], ["O", 0.0123, 0.5017, 0.6447], ["O", 0.2915, 0.75, 0.8602], ["O", 0.0276, 0.6724, 0.8395], ["O", 0.5131, 0.9455, 0.7728], ["Hf", 0.3984, 0.392, 0.7429], ["O", 0.6629, 0.4773, 0.8419], ["La", 0.4083, 0.7682, 0.7368], ["O", 0.4741, 0.4885, 0.9618], ["O", 0.6153, 0.5588, 0.908], ["O", 0.9099, 0.4051, 0.7488], ["La", 0.271, 0.905, 0.944], ["La", 0.5619, 0.3454, 0.6734], ["O", 0.8741, 0.0565, 0.9093], ["Hf", 0.9453, 0.7795, 0.6692], ["O", 0.7486, 0.0282, 0.8398], ["La", 0.3144, 0.9231, 0.6768], ["O", 0.8647, 0.1809, 0.9606], ["O", 0.5459, 0.5003, 0.7125], ["O", 0.8878, 0.6001, 0.6981], ["O", 0.6597, 0.7305, 0.857], ["Hf", 0.151, 0.5224, 0.9394], ["La", 0.3255, 0.8672, 0.8108], ["Hf", 0.5853, 0.393, 0.7992], ["Hf", 0.5437, 0.5199, 0.8672], ["O", 0.1212, 0.8026, 0.6462], ["O", 0.9839, 0.9594, 0.6461], ["O", 0.0561, 0.4044, 0.7018], ["O", 0.9274, 0.3315, 0.8494], ["O", 0.2592, 0.9832, 0.8993], ["O", 0.5316, 0.3145, 0.7573], ["O", 0.6027, 0.8982, 0.7027], ["La", 0.3216, 0.518, 0.8011], ["O", 0.7939, 0.788, 0.6954], ["O", 0.2327, 0.2671, 0.7776], ["Hf", 0.955, 0.1779, 0.8314], ["O", 0.0114, 0.0218, 0.9576], ["O", 0.5667, 0.8717, 0.9001], ["O", 0.3193, 0.928, 0.7288], ["La", 0.1666, 0.4985, 0.8701], ["O", 0.6902, 0.2814, 0.9023], ["Hf", 0.0139, 0.5543, 0.7184], ["La", 0.4644, 0.3171, 0.933], ["O", 0.3108, 0.5168, 0.7472], ["O", 0.696, 0.3021, 0.644], ["O", 0.7893, 0.6511, 0.644], ["O", 0.4914, 0.992, 0.9593], ["La", 0.8705, 0.7504, 0.8346], ["O", 0.1848, 0.9744, 0.8448], ["O", 0.1076, 0.9264, 0.6975], ["La", 0.6874, 0.0893, 0.927], ["O", 0.021, 0.3635, 0.9132], ["O", 0.1578, 0.3425, 0.6464], ["O", 0.6096, 0.1842, 0.7006], ["O", 0.6437, 0.7756, 0.7498], ["O", 0.1176, 0.6693, 0.9106], ["La", 0.8374, 0.502, 0.9262], ["O", 0.6829, 0.8879, 0.6426], ["O", 0.5118, 0.5138, 0.7816], ["O", 0.2057, 0.6387, 0.7934], ["Hf", 0.1631, 0.5112, 0.6658], ["O", 0.9352, 0.8958, 0.7455], ["La", 0.668, 0.2387, 0.8531], ["O", 0.4882, 0.7722, 0.8174], ["Hf", 0.557, 0.8643, 0.8569], ["O", 0.344, 0.6594, 0.6467], ["O", 0.4033, 0.2388, 0.8186], ["O", 0.6674, 0.3512, 0.9592], ["Hf", 0.1963, 0.1195, 0.8062], ["O", 0.492, 0.4798, 0.6458], ["Hf", 0.1431, 0.7984, 0.8742], ["La", 0.5783, 0.6936, 0.6689], ["O", 0.3215, 0.1226, 0.9615], ["O", 0.1857, 0.196, 0.9094], ["Hf", 0.129, 0.9015, 0.7413], ["O", 0.9672, 0.0123, 0.8105], ["O", 0.4982, 0.9982, 0.6453], ["O", 0.5023, 0.0093, 0.8481], ["O", 0.042, 0.7, 0.7491], ["Hf", 0.2504, 0.1436, 0.8745], ["La", 0.8534, 0.8465, 0.9232], ["La", 0.6341, 0.1726, 0.75], ["O", 0.7012, 0.2949, 0.8008], ["Hf", 0.7925, 0.9371, 0.7218], ["O", 0.3377, 0.1553, 0.651], ["La", 0.5012, 0.6807, 0.9336], ["La", 0.7582, 0.6387, 0.7422], ["O", 0.9494, 0.7778, 0.8846], ["O", 0.1613, 0.3652, 0.9616], ["O", 0.4405, 0.2996, 0.88], ["O", 0.9178, 0.1077, 0.6992], ["O", 0.2421, 0.2482, 0.7188], ["O", 0.3686, 0.5042, 0.8516]]}, "structure_after_r2scan": {"lattice_angstrom": [[9.567, 5.524, 0.0], [-9.567, 5.524, 0.0], [0.0, 0.0, 46.326]], "sites_fractional": [["Ga", 0.9985, 0.5015, 0.6053], ["Ga", 0.158, 0.8252, 0.6068], ["Ga", 0.9981, 0.9907, 0.6066], ["Ga", 0.1677, 0.3326, 0.606], ["Ga", 0.3362, 0.6652, 0.6061], ["Ga", 0.3349, 0.1622, 0.61], ["Ga", 0.4974, 0.4941, 0.6063], ["Ga", 0.6678, 0.8396, 0.6047], ["Ga", 0.4945, 0.993, 0.6061], ["Ga", 0.6712, 0.3284, 0.6062], ["Ga", 0.8234, 0.6613, 0.6049], ["Ga", 0.8346, 0.1649, 0.5957], ["N", 0.1686, 0.6654, 0.5919], ["N", 0.3274, 0.9951, 0.5932], ["N", 0.1669, 0.1631, 0.5941], ["N", 0.3323, 0.4965, 0.5917], ["N", 0.4976, 0.8312, 0.591], ["N", 0.5008, 0.3269, 0.5931], ["N", 0.6598, 0.6665, 0.5915], ["N", 0.8391, 0.9998, 0.5903], ["N", 0.6636, 0.1591, 0.5907], ["N", 0.8317, 0.498, 0.5915], ["N", 0.9944, 0.826, 0.5912], ["N", 0.0014, 0.3343, 0.5912], ["Ga", 0.1679, 0.6677, 0.5501], ["Ga", 0.3317, 0.9996, 0.5508], ["Ga", 0.1675, 0.166, 0.551], ["Ga", 0.334, 0.5003, 0.5499], ["Ga", 0.499, 0.8328, 0.5496], ["Ga", 0.4993, 0.332, 0.5507], ["Ga", 0.6652, 0.6661, 0.5498], ["Ga", 0.8343, 0.9973, 0.5482], ["Ga", 0.6635, 0.1657, 0.5485], ["Ga", 0.8331, 0.5001, 0.5497], ["Ga", 0.9996, 0.8321, 0.5497], ["Ga", 0.0032, 0.3364, 0.5486], ["N", 0.0, 0.5, 0.5358], ["N", 0.1667, 0.8333, 0.5358], ["N", 0.0, 0.0, 0.5358], ["N", 0.1667, 0.3333, 0.5358], ["N", 0.3333, 0.6667, 0.5358], ["N", 0.3333, 0.1667, 0.5358], ["N", 0.5, 0.5, 0.5358], ["N", 0.6667, 0.8333, 0.5358], ["N", 0.5, 0.0, 0.5358], ["N", 0.6667, 0.3333, 0.5358], ["N", 0.8333, 0.6667, 0.5358], ["N", 0.8333, 0.1667, 0.5358], ["Ga", 0.0, 0.5, 0.4935], ["Ga", 0.1667, 0.8333, 0.4935], ["Ga", 0.0, 0.0, 0.4935], ["Ga", 0.1667, 0.3333, 0.4935], ["Ga", 0.3333, 0.6667, 0.4935], ["Ga", 0.3333, 0.1667, 0.4935], ["Ga", 0.5, 0.5, 0.4935], ["Ga", 0.6667, 0.8333, 0.4935], ["Ga", 0.5, 0.0, 0.4935], ["Ga", 0.6667, 0.3333, 0.4935], ["Ga", 0.8333, 0.6667, 0.4935], ["Ga", 0.8333, 0.1667, 0.4935], ["N", 0.1667, 0.6667, 0.4797], ["N", 0.3333, 1.0, 0.4797], ["N", 0.1667, 0.1667, 0.4797], ["N", 0.3333, 0.5, 0.4797], ["N", 0.5, 0.8333, 0.4797], ["N", 0.5, 0.3333, 0.4797], ["N", 0.6667, 0.6667, 0.4797], ["N", 0.8333, 1.0, 0.4797], ["N", 0.6667, 0.1667, 0.4797], ["N", 0.8333, 0.5, 0.4797], ["N", 0.0, 0.8333, 0.4797], ["N", 1.0, 0.3333, 0.4797], ["Ga", 0.1667, 0.6667, 0.4375], ["Ga", 0.3333, 1.0, 0.4375], ["Ga", 0.1667, 0.1667, 0.4375], ["Ga", 0.3333, 0.5, 0.4375], ["Ga", 0.5, 0.8333, 0.4375], ["Ga", 0.5, 0.3333, 0.4375], ["Ga", 0.6667, 0.6667, 0.4375], ["Ga", 0.8333, 1.0, 0.4375], ["Ga", 0.6667, 0.1667, 0.4375], ["Ga", 0.8333, 0.5, 0.4375], ["Ga", 0.0, 0.8333, 0.4375], ["Ga", 1.0, 0.3333, 0.4375], ["N", 0.0, 0.5, 0.4237], ["N", 0.1667, 0.8333, 0.4237], ["N", 0.0, 0.0, 0.4237], ["N", 0.1667, 0.3333, 0.4237], ["N", 0.3333, 0.6667, 0.4237], ["N", 0.3333, 0.1667, 0.4237], ["N", 0.5, 0.5, 0.4237], ["N", 0.6667, 0.8333, 0.4237], ["N", 0.5, 0.0, 0.4237], ["N", 0.6667, 0.3333, 0.4237], ["N", 0.8333, 0.6667, 0.4237], ["N", 0.8333, 0.1667, 0.4237], ["Ga", 0.0, 0.5, 0.3814], ["Ga", 0.1667, 0.8333, 0.3814], ["Ga", 0.0, 0.0, 0.3814], ["Ga", 0.1667, 0.3333, 0.3814], ["Ga", 0.3333, 0.6667, 0.3814], ["Ga", 0.3333, 0.1667, 0.3814], ["Ga", 0.5, 0.5, 0.3814], ["Ga", 0.6667, 0.8333, 0.3814], ["Ga", 0.5, 0.0, 0.3814], ["Ga", 0.6667, 0.3333, 0.3814], ["Ga", 0.8333, 0.6667, 0.3814], ["Ga", 0.8333, 0.1667, 0.3814], ["N", 0.1667, 0.6667, 0.3676], ["N", 0.3333, 1.0, 0.3676], ["N", 0.1667, 0.1667, 0.3676], ["N", 0.3333, 0.5, 0.3676], ["N", 0.5, 0.8333, 0.3676], ["N", 0.5, 0.3333, 0.3676], ["N", 0.6667, 0.6667, 0.3676], ["N", 0.8333, 1.0, 0.3676], ["N", 0.6667, 0.1667, 0.3676], ["N", 0.8333, 0.5, 0.3676], ["N", 0.0, 0.8333, 0.3676], ["N", 1.0, 0.3333, 0.3676], ["H", 0.3333, 1.0, 0.3456], ["H", 0.1667, 0.1667, 0.3456], ["H", 0.3333, 0.5, 0.3456], ["H", 0.5, 0.8333, 0.3456], ["H", 0.6667, 0.6667, 0.3456], ["H", 0.6667, 0.1667, 0.3456], ["H", 0.8333, 0.5, 0.3456], ["H", 0.0, 0.8333, 0.3456], ["H", 1.0, 0.3333, 0.3456], ["Ga", 0.9952, 0.5007, 0.0016], ["Ga", 0.1639, 0.8327, 0.0115], ["Ga", 0.0029, 0.0078, 0.9972], ["Ga", 0.1698, 0.3414, 0.001], ["Ga", 0.3352, 0.6729, 0.0015], ["Ga", 0.333, 0.1671, 0.9998], ["Ga", 0.5002, 0.5029, 0.0004], ["Ga", 0.6752, 0.8401, 0.9988], ["Ga", 0.506, 0.0023, 0.9988], ["Ga", 0.6682, 0.3384, 0.998], ["Ga", 0.835, 0.6691, 0.9965], ["Ga", 0.8402, 0.1716, 0.9995], ["N", 0.1654, 0.6662, 0.0158], ["N", 0.3362, 0.9998, 0.0142], ["N", 0.1685, 0.1715, 0.0133], ["N", 0.3352, 0.5067, 0.0148], ["N", 0.5053, 0.8374, 0.0136], ["N", 0.4997, 0.3335, 0.0136], ["N", 0.671, 0.6703, 0.0129], ["N", 0.8389, 0.0048, 0.0139], ["N", 0.6698, 0.1707, 0.0125], ["N", 0.8314, 0.5047, 0.0139], ["N", 0.9988, 0.8386, 0.0133], ["N", 0.0018, 0.3383, 0.0149], ["Ga", 0.1665, 0.6634, 0.0578], ["Ga", 0.3374, 0.0033, 0.057], ["Ga", 0.1664, 0.1671, 0.0554], ["Ga", 0.3338, 0.5003, 0.0563], ["Ga", 0.5018, 0.8343, 0.0556], ["Ga", 0.5007, 0.3339, 0.0555], ["Ga", 0.6673, 0.6673, 0.055], ["Ga", 0.8339, 0.0007, 0.0555], ["Ga", 0.6679, 0.168, 0.055], ["Ga", 0.832, 0.5006, 0.0556], ["Ga", 0.9951, 0.8338, 0.0564], ["Ga", 0.9998, 0.3332, 0.0563], ["N", 0.0, 0.5, 0.0699], ["N", 0.1667, 0.8333, 0.0699], ["N", 0.0, 0.0, 0.0699], ["N", 0.1667, 0.3333, 0.0699], ["N", 0.3333, 0.6667, 0.0699], ["N", 0.3333, 0.1667, 0.0699], ["N", 0.5, 0.5, 0.0699], ["N", 0.6667, 0.8333, 0.0699], ["N", 0.5, 0.0, 0.0699], ["N", 0.6667, 0.3333, 0.0699], ["N", 0.8333, 0.6667, 0.0699], ["N", 0.8333, 0.1667, 0.0699], ["Ga", 0.0, 0.5, 0.1121], ["Ga", 0.1667, 0.8333, 0.1121], ["Ga", 0.0, 0.0, 0.1121], ["Ga", 0.1667, 0.3333, 0.1121], ["Ga", 0.3333, 0.6667, 0.1121], ["Ga", 0.3333, 0.1667, 0.1121], ["Ga", 0.5, 0.5, 0.1121], ["Ga", 0.6667, 0.8333, 0.1121], ["Ga", 0.5, 0.0, 0.1121], ["Ga", 0.6667, 0.3333, 0.1121], ["Ga", 0.8333, 0.6667, 0.1121], ["Ga", 0.8333, 0.1667, 0.1121], ["N", 0.1667, 0.6667, 0.1259], ["N", 0.3333, 1.0, 0.1259], ["N", 0.1667, 0.1667, 0.1259], ["N", 0.3333, 0.5, 0.1259], ["N", 0.5, 0.8333, 0.1259], ["N", 0.5, 0.3333, 0.1259], ["N", 0.6667, 0.6667, 0.1259], ["N", 0.8333, 1.0, 0.1259], ["N", 0.6667, 0.1667, 0.1259], ["N", 0.8333, 0.5, 0.1259], ["N", 0.0, 0.8333, 0.1259], ["N", 1.0, 0.3333, 0.1259], ["Ga", 0.1667, 0.6667, 0.1682], ["Ga", 0.3333, 1.0, 0.1682], ["Ga", 0.1667, 0.1667, 0.1682], ["Ga", 0.3333, 0.5, 0.1682], ["Ga", 0.5, 0.8333, 0.1682], ["Ga", 0.5, 0.3333, 0.1682], ["Ga", 0.6667, 0.6667, 0.1682], ["Ga", 0.8333, 1.0, 0.1682], ["Ga", 0.6667, 0.1667, 0.1682], ["Ga", 0.8333, 0.5, 0.1682], ["Ga", 0.0, 0.8333, 0.1682], ["Ga", 1.0, 0.3333, 0.1682], ["N", 0.0, 0.5, 0.182], ["N", 0.1667, 0.8333, 0.182], ["N", 0.0, 0.0, 0.182], ["N", 0.1667, 0.3333, 0.182], ["N", 0.3333, 0.6667, 0.182], ["N", 0.3333, 0.1667, 0.182], ["N", 0.5, 0.5, 0.182], ["N", 0.6667, 0.8333, 0.182], ["N", 0.5, 0.0, 0.182], ["N", 0.6667, 0.3333, 0.182], ["N", 0.8333, 0.6667, 0.182], ["N", 0.8333, 0.1667, 0.182], ["Ga", 0.0, 0.5, 0.2243], ["Ga", 0.1667, 0.8333, 0.2243], ["Ga", 0.0, 0.0, 0.2243], ["Ga", 0.1667, 0.3333, 0.2243], ["Ga", 0.3333, 0.6667, 0.2243], ["Ga", 0.3333, 0.1667, 0.2243], ["Ga", 0.5, 0.5, 0.2243], ["Ga", 0.6667, 0.8333, 0.2243], ["Ga", 0.5, 0.0, 0.2243], ["Ga", 0.6667, 0.3333, 0.2243], ["Ga", 0.8333, 0.6667, 0.2243], ["Ga", 0.8333, 0.1667, 0.2243], ["N", 0.1667, 0.6667, 0.2381], ["N", 0.3333, 1.0, 0.2381], ["N", 0.1667, 0.1667, 0.2381], ["N", 0.3333, 0.5, 0.2381], ["N", 0.5, 0.8333, 0.2381], ["N", 0.5, 0.3333, 0.2381], ["N", 0.6667, 0.6667, 0.2381], ["N", 0.8333, 1.0, 0.2381], ["N", 0.6667, 0.1667, 0.2381], ["N", 0.8333, 0.5, 0.2381], ["N", 0.0, 0.8333, 0.2381], ["N", 1.0, 0.3333, 0.2381], ["H", 0.3333, 1.0, 0.2601], ["H", 0.1667, 0.1667, 0.2601], ["H", 0.3333, 0.5, 0.2601], ["H", 0.5, 0.8333, 0.2601], ["H", 0.6667, 0.6667, 0.2601], ["H", 0.6667, 0.1667, 0.2601], ["H", 0.8333, 0.5, 0.2601], ["H", 0.0, 0.8333, 0.2601], ["H", 1.0, 0.3333, 0.2601], ["O", 0.9996, 0.5228, 0.9625], ["La", 0.1336, 0.1526, 0.6754], ["O", 0.6892, 0.8549, 0.9596], ["O", 0.1511, 0.2176, 0.846], ["O", 0.7949, 0.5958, 0.7913], ["O", 0.0342, 0.3221, 0.7976], ["O", 0.3118, 0.6865, 0.9621], ["La", 0.046, 0.2728, 0.7444], ["Hf", 0.0337, 0.192, 0.9333], ["O", 0.2114, 0.6735, 0.6983], ["La", 0.9662, 0.511, 0.7959], ["La", 0.7094, 0.1052, 0.6686], ["La", 0.7048, 0.9144, 0.7908], ["O", 0.8625, 0.6895, 0.9572], ["O", 0.302, 0.5424, 0.9106], ["O", 0.8092, 0.0843, 0.7537], ["O", 0.2023, 0.9772, 0.782], ["O", 0.015, 0.5024, 0.6443], ["O", 0.3008, 0.7571, 0.8598], ["O", 0.0402, 0.6836, 0.8378], ["O", 0.5208, 0.957, 0.7731], ["Hf", 0.4015, 0.3939, 0.7429], ["O", 0.6672, 0.4829, 0.842], ["La", 0.4071, 0.7679, 0.7389], ["O", 0.479, 0.4972, 0.9617], ["O", 0.6255, 0.5746, 0.9081], ["O", 0.9121, 0.4068, 0.748], ["La", 0.2695, 0.9138, 0.9437], ["La", 0.5586, 0.3443, 0.6743], ["O", 0.8765, 0.056, 0.9092], ["Hf", 0.947, 0.7805, 0.6695], ["O", 0.7552, 0.041, 0.8392], ["La", 0.3159, 0.9239, 0.678], ["O", 0.8669, 0.1801, 0.9606], ["O", 0.5461, 0.5052, 0.7118], ["O", 0.8884, 0.5993, 0.6972], ["O", 0.6715, 0.7421, 0.8562], ["Hf", 0.1532, 0.5195, 0.9393], ["La", 0.335, 0.8792, 0.8102], ["Hf", 0.5924, 0.402, 0.7995], ["Hf", 0.5527, 0.5315, 0.8671], ["O", 0.1232, 0.8043, 0.6462], ["O", 0.9862, 0.9606, 0.6458], ["O", 0.0578, 0.4052, 0.7011], ["O", 0.9391, 0.3396, 0.8501], ["O", 0.2661, 0.9868, 0.8988], ["O", 0.5467, 0.3297, 0.7567], ["O", 0.6037, 0.8997, 0.7027], ["La", 0.3218, 0.521, 0.8008], ["O", 0.7968, 0.7909, 0.6954], ["O", 0.2363, 0.2673, 0.7764], ["Hf", 0.9639, 0.1884, 0.8308], ["O", 0.0146, 0.0203, 0.9575], ["O", 0.5724, 0.8783, 0.8999], ["O", 0.3149, 0.9241, 0.7297], ["La", 0.1731, 0.5042, 0.8704], ["O", 0.6989, 0.29, 0.9017], ["Hf", 0.0154, 0.5558, 0.7177], ["La", 0.4716, 0.3285, 0.9325], ["O", 0.3108, 0.5156, 0.7464], ["O", 0.6938, 0.3022, 0.6441], ["O", 0.7921, 0.6559, 0.6437], ["O", 0.4913, 0.993, 0.9589], ["La", 0.8812, 0.762, 0.8345], ["O", 0.1837, 0.9779, 0.8449], ["O", 0.1082, 0.9273, 0.6976], ["La", 0.6916, 0.0954, 0.9268], ["O", 0.0234, 0.3611, 0.9134], ["O", 0.158, 0.3422, 0.6459], ["O", 0.6023, 0.1809, 0.7007], ["O", 0.6456, 0.7794, 0.7498], ["O", 0.1213, 0.6633, 0.9091], ["La", 0.8463, 0.5072, 0.9249], ["O", 0.6834, 0.8893, 0.6425], ["O", 0.5108, 0.5151, 0.7818], ["O", 0.2225, 0.6567, 0.7886], ["Hf", 0.1649, 0.5117, 0.6656], ["O", 0.9362, 0.8989, 0.7453], ["La", 0.6825, 0.2464, 0.852], ["O", 0.4947, 0.7797, 0.8173], ["Hf", 0.5607, 0.8718, 0.8565], ["O", 0.3458, 0.6574, 0.6462], ["O", 0.408, 0.2407, 0.8181], ["O", 0.6709, 0.3541, 0.9587], ["Hf", 0.201, 0.1249, 0.8061], ["O", 0.4947, 0.4821, 0.6455], ["Hf", 0.1501, 0.8021, 0.8737], ["La", 0.5803, 0.6946, 0.6696], ["O", 0.327, 0.1322, 0.9611], ["O", 0.1862, 0.1927, 0.9086], ["Hf", 0.1276, 0.9019, 0.7419], ["O", 0.9709, 0.0202, 0.8101], ["O", 0.4949, 0.9958, 0.6452], ["O", 0.5093, 0.0185, 0.8478], ["O", 0.0353, 0.6984, 0.7486], ["Hf", 0.2586, 0.1514, 0.8738], ["La", 0.8498, 0.8417, 0.9223], ["La", 0.6427, 0.1807, 0.7507], ["O", 0.7115, 0.3071, 0.8005], ["Hf", 0.7929, 0.9395, 0.7219], ["O", 0.3372, 0.1576, 0.6505], ["La", 0.5025, 0.6897, 0.9333], ["La", 0.759, 0.6407, 0.742], ["O", 0.9539, 0.7718, 0.8855], ["O", 0.1627, 0.3621, 0.9617], ["O", 0.4455, 0.3123, 0.8804], ["O", 0.917, 0.1085, 0.6986], ["O", 0.2511, 0.2496, 0.7179], ["O", 0.379, 0.516, 0.8511]]}, "definitions": "The barrier for holes is the channel's valence edge less the insulator's, and that for electrons is the insulator's conduction edge less the channel's. By our own rule, the glass's valence edge passes over one filled level for every 20 anions, which in oxides usually puts it 0.2 to 0.7 eV under the highest, and with nitrogen can put it further. Its conduction edge passes over up to as many empty levels that are spread over fewer than ten atoms.", "run_times": ["r²SCAN and HSE06 on the channel's crystal (4 atoms): 11 s on 16 vCPUs (Intel Xeon).", "melt, quench and vibrations of the glass with PET-MAD, 6 runs (100 atoms): 1,805 to 3,463 s each on 4 vCPUs (AMD EPYC).", "r²SCAN relaxation of the glass in the DFT code, 6 runs (100 atoms): 272 to 474 s each on 16 vCPUs (AMD EPYC, Intel Xeon).", "levels of the glass in the DFT code, once with HSE06 and twice with dielectric-dependent PBE0, 6 runs (100 atoms): 453 to 999 s each on 16 vCPUs (AMD EPYC, Intel Xeon).", "melt and quench of the insulator on the channel with PET-MAD, 10 runs (277 atoms): 908 to 1,810 s each on 16 vCPUs (AMD EPYC, Intel Xeon).", "r²SCAN relaxation of the stack in the DFT code, 10 runs (367 atoms): 410 to 1,238 s each on 16 vCPUs (AMD EPYC, Intel Xeon)."]}